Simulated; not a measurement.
{"formula": "Rb2OsF6", "space_group": "P-3m1", "property": "magnetic ground state among collinear orders", "method": {"name": "r²SCAN", "program": "dft", "known_error": "On insulators without a U in our tests, it told rightly whether a magnet has a net moment or is an antiferromagnet in 124 of 135, missed measured ordered moments by 0.4 μB on average, and gave an order to 9 of 22 that really have none. Its competing phases and elements may have used any of our builds. Put on one zero, their energies agreed within 0.13 meV per atom in nine of ten, but about one magnetic run in fifty ended in another state."}, "notes": ["The moments are spins alone, and a site's is that within a sphere whose radius is about 0.4 of its atom's shortest bond. That holds only a third to three quarters of a 4d or 5d ion's spin.", "The values with spin–orbit coupling rest on a further run, with no atom moved and the spins started along c. All the others leave it out.", "The magnetic orders were compared without spin–orbit coupling, which is strong on Os, and can change which is lowest."], "caution": "Some of these results are doubtful; see the notes after them.", "values": {"magnetic_order": "antiferromagnetic", "kind_of_order_is_decided_in_this_method": true, "net_moment_μB_per_formula_unit": 0.0, "site_moments_μB": {"Os": [0.99, -0.99], "F": [0.1, -0.1, 0.04, -0.04]}, "with_spin_orbit": {"sizes_of_spin_moments_μB": {"Os": 0.93}}, "without_it_on_the_same_k_points": {"sizes_of_spin_moments_μB": {"Os": 0.99}}, "list_of_orders_from_another_structure_or_filling": [{"order": "spins opposed in half of the Os–Os pairs at 4.76 Å and 2/3 at 5.97 Å", "energy_meV_per_magnetic_atom": -131}, {"order": "the ground state's order (spins opposed in all of the Os–Os pairs at 4.76 Å and 2/3 at 5.97 Å)", "energy_meV_per_magnetic_atom": -123}, {"order": "spins opposed in none of the Os–Os pairs at 4.76 Å and 2/3 at 5.97 Å", "energy_meV_per_magnetic_atom": -123}, {"order": "parallel spins", "energy_meV_per_magnetic_atom": 0}]}, "structure": {"cell": {"a": 5.989, "c": 4.738}, "sites": [["Rb", "2d", "1/3", "2/3", 0.2915], ["Os", "1a", 0, 0, 0], ["F", "6i", 0.1582, 0.8418, 0.7767]], "relaxed_in": "r²SCAN", "starting_structure": "a calculated one, made by putting other elements into a structure from the Materials Project or the Crystallography Open Database and relaxing it with the learned potential PET-OMat"}, "ground_state": {"method": "r²SCAN", "program": "dft", "energy_above_hull_meV_per_atom": 0}, "notes_on_the_results": {"notes": ["By their coarse meshes of k-points, the list's energies can be several meV off.", "Spins are opposed in all of the Os–Os pairs at 4.74 Å and in 2/3 at 5.99 Å. The spins form alternating (011) layers, 3.5 Å apart.", "This is the lowest state found from eight collinear starts. The list's distances and energies, per Os, are from rougher runs with fewer k-points, on the structure to which parallel spins first relaxed. With the two compared states relaxed and with the full k-points, this state lies 1.0 meV per Os below parallel spins. The order that is lowest in the list ends 12.1 meV per Os above this one. The list leaves out further states, from +1.1 up. In the list, the state at 0 is a metal.", "The starting structure's symmetry leaves electrons in a partly filled degenerate level, which this order's lower symmetry splits. Parallel spins weren't found with the same distortion, so the small difference between the two may hold more than a coupling of the spins.", "In its magnetic order, a distortion strains the crystal by up to 2.1% and shifts atoms by up to 0.09 Å, which is averaged out in the structure that is given. Before that averaging, Os has 6 F (2 at 1.91 and 4 at 1.98 Å).", "The list is from before parallel spins gained 171 meV per Os, so its differences hold much of that gain, and aren't couplings of the spins.", "Without a U, the gap in r²SCAN of a compound with moments on an open d shell can be several times too narrow.", "By the formula's charges, its Os has four 5d electrons, and in an octahedron spin–orbit coupling usually leaves such an ion with no moment (J = 0). So the real crystal may well have no moments on Os, and no order of them. In our tests K₂OsBr₆ and Ba₂YIrO₆ kept their moments even with the coupling, though both are really non-magnetic (Warzanowski et al., doi:10.1103/PhysRevB.108.125120, 2023; and Hammerath et al., arXiv:1707.06027, 2017)."]}}